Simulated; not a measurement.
{"formula": "NaLiZrSe3", "space_group": "P2_1/m", "property": "effective masses", "method": {"name": "r²SCAN without spin–orbit coupling or phonons, as the bare bands' conductivity masses, averaged over each edge's carriers at 300 K", "program": "The DFT code and BoltzTraP2 26.3.1", "known_error": "In our tests against HSE06 with spin–orbit coupling, r²SCAN's mean masses were 8% off for the electrons of 12 semiconductors and 13% off for the holes of nine, which were mostly too light."}, "notes": ["A carrier's mass is the harmonic mean over directions.", "The distance to the next band is the least at one k-point, among the states within 0.1 eV of the edge.", "Coordinates of k are in the reciprocal axes of the conventional cell.", "The remaining notes are on the crystal's structure and ground state.", "The gap in r²SCAN is typically 20 to 30% too narrow, by our tests."], "values": {"electron_mass_mₑ": 1.2, "electron_masses_by_direction_mₑ": {"along b": 0.43, "at 14° from c": 5.5, "at 14° from the normal to the bc plane": 12}, "electron_density_of_states_mass_mₑ": 2.5, "effective_density_of_conduction_states_at_300_K_per_cm3": 9.7e+19, "conduction_bottom_at": "zone-boundary point k = (0, 0, 0.5)", "distance_to_the_next_conduction_band_eV": 0.14, "hole_mass_mₑ": 0.55, "hole_masses_by_direction_mₑ": {"along b": 0.22, "along [101]": 1.6, "at 18° from [10−1]": 5.2}, "hole_density_of_states_mass_mₑ": 1.1, "effective_density_of_valence_states_at_300_K_per_cm3": 2.8e+19, "valence_top_at": "Γ", "distance_to_the_next_valence_band_eV": 0.09}, "structure": {"cell": {"a": 7.32, "b": 3.932, "c": 10.091, "beta": 100.25}, "sites": [["Na", "2e", 0.1148, 0.25, 0.1654], ["Li", "2e", 0.8291, 0.25, 0.4442], ["Zr", "2e", 0.3753, 0.25, 0.8207], ["Se", "2e", 0.0464, 0.25, 0.6775], ["Se", "2e", 0.4952, 0.25, 0.3143], ["Se", "2e", 0.7171, 0.25, 0.0065]], "relaxed_in": "r²SCAN", "starting_structure": "a calculated one from the Alexandria database"}, "ground_state": {"method": "r²SCAN", "program": "dft", "energy_above_hull_meV_per_atom": 28, "magnetic_order": "none"}, "run_times": {"this_property": ["r²SCAN single point with band energies (12 atoms, 36 k-points, bands at 52 k-points): 24 s on 4 vCPUs (Intel Xeon).", "r²SCAN single point with band energies, 5 runs (12 atoms, 36 k-points): from 14 s (bands at 320 k-points) to 25 s (bands at 206 k-points) on 16 vCPUs, summing to 92 s.", "BoltzTraP2, band interpolation and Boltzmann transport (12 atoms, 6 bands, 749 irreducible k-points): 24 s on 4 vCPUs (Intel Xeon).", "Together these used 28 vCPU-minutes."]}}